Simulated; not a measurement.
{"formula": "AgNb2Se2S4", "space_group": "C2/m", "property": "relaxed structure and formation energy", "method": {"name": "r²SCAN+rVV10", "program": "dft", "known_error": "On layered crystals in our tests, it missed measured formation enthalpies by 0.08 eV per atom and volumes by 1.9% on average. Its competing phases and elements may have used any of our builds. Put on one zero, their energies agreed within 0.13 meV per atom in nine of ten, but about one magnetic run in fifty ended in another state."}, "notes": ["A learned potential took the relaxation's first steps, and DFT finished it. No distortion of lower symmetry was looked for, except any that an order of spins or orbitals brings, so the crystal may be unstable against one.", "The hull is built from a list of measured and predicted phases of these elements, in the same method. Most of those were relaxed by a learned potential and then loosely by DFT, which in a few left the potential's cell as it was.", "In our tests the cohesive energies of 22 transition metals missed by 0.4 eV per atom on average, and a compound carries its elements' errors in proportion.", "The states at the Fermi level are averaged over about 0.1 eV.", "A label such as S1 counts that element's sites, in the structure's order.", "The formation energy is relative to fcc Ag, bcc Nb, trigonal Se and orthorhombic S₈.", "Our list of phases has no other structure of this formula, so none was compared."], "structure": {"cell": {"a": 12.282, "b": 3.292, "c": 10.089, "beta": 113.09}, "sites": [["Ag", "2a", 0, 0, 0], ["Nb", "4i", 0.3138, 0, 0.7029], ["Se", "4i", 0.0096, 0, 0.2608], ["S", "4i", 0.2173, 0, 0.1323], ["S", "4i", 0.3334, 0, 0.4537]], "relaxed_in": "r²SCAN+rVV10", "before_relaxation": {"source": "a calculated one from the Open Quantum Materials Database", "space_group": "C2/m", "cell": {"a": 13.161, "b": 3.304, "c": 10.64, "beta": 117.87}, "sites": [["Ag", "2a", 0, 0, 0], ["Nb", "4i", 0.3176, 0, 0.7015], ["Se", "4i", 0.0118, 0, 0.2533], ["S", "4i", 0.2122, 0, 0.1443], ["S", "4i", 0.3288, 0, 0.4614]]}}, "values": {"formation_energy_eV_per_atom": -0.764, "energy_above_hull_meV_per_atom": 82, "cohesive_energy_eV_per_atom": 4.59, "band_gap_eV": 0.0, "states_at_fermi_level_per_eV_per_atom": 0.6, "unenhanced_sommerfeld_coefficient_mJ_per_K2_per_mol_of_atoms": 1.42, "density_g_per_cm3": 5.13, "volume_Å3_per_atom": 20.84, "magnetic_order": "none", "dimensions_of_bonding": 2, "is_polar": false, "nearest_neighbours_Å": {"Ag–S": 2.47, "Nb–S": 2.47, "Ag–Se": 2.59}, "neighbours": {"Ag": "2 S at 2.47 Å and 2 Se at 2.59 Å [AgS₂Se₂ square, angles 81 to 99°]", "Nb": "5 S (2 at 2.47, 2 at 2.50 and 1 at 2.62 Å) and 2 Se at 2.63 Å", "Se": "1 Ag at 2.59 Å and 2 Nb at 2.63 Å", "S1": "1 Ag at 2.47 Å and 2 Nb at 2.47 Å", "S2": "3 Nb (2 at 2.50 and 1 at 2.62 Å)"}, "shortest_distances_of_other_pairs_Å": {"Ag–Ag": 3.29, "Nb–Nb": 3.29, "Ag–Nb": 3.4}, "lowest_mixture_of_other_formulas": [{"formula": "NbS2", "space_group": "P6_3/mmc", "share_of_atoms": 0.667, "formation_energy_eV_per_atom": -1.225, "structure_is_from": "the Materials Project"}, {"formula": "AgSe2", "space_group": "Pa-3", "share_of_atoms": 0.333, "formation_energy_eV_per_atom": -0.088, "structure_is_by_analogy": true}], "energy_above_that_mixture_meV_per_atom": 82}, "notes_on_the_results": {"notes": ["Through its 2 Se and 2 S, Ag shares edges with 4 Nb. Through its 2 Se and 5 S, Nb shares faces with 2 Nb, and edges with 2 Ag and 2 Nb.", "The strongest bonds, judged by their lengths, form layers, and the shortest contact between those is S–S at 3.49 Å.", "No lower state came from starting with parallel spins. The relaxation ended with a net 0.11 μB in its cell of 9 atoms, which counts as only a trace, so the final run had no spin."]}, "run_times": {"relaxation_and_ground_state": ["The learned potential PET-MAD, first guess at the structure, which DFT may not use (9 atoms): 14 s on 4 vCPUs (AMD EPYC).", "r²SCAN+rVV10 single point, 2 runs (9 atoms): 10 s (54 k-points, spin-polarised) and 17 s (225 k-points, light settings) on 4 vCPUs.", "r²SCAN+rVV10 single point, 2 runs (9 atoms, 225 k-points, spin-polarised, light settings): 5 to 16 s each on 16 vCPUs.", "r²SCAN+rVV10 relaxation, 3 runs (9 atoms): from 23 s (480 k-points, 5 steps) to 32 s (225 k-points, spin-polarised, 9 steps) on 16 vCPUs, summing to 83 s.", "r²SCAN+rVV10 single point with band energies (9 atoms, 288 k-points, bands at 346 k-points): 9 s on 16 vCPUs (AMD EPYC).", "Together these used 33 vCPU-minutes."]}}